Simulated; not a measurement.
{"formula": "MnAu7In2Sb2", "space_group": "I4/mmm", "property": "Mössbauer parameters", "of": {"nucleus": "121Sb"}, "method": {"name": "r²SCAN", "program": "dft", "known_error": "In our tests its isomer shifts missed 16 measured ones by 0.5 mm/s on average, and its quadrupole couplings missed 83 measured ones of various elements, three of them Sb's, by 10% in the median."}, "notes": ["The parameters are for atoms at rest. Velocities are for the γ ray of 37.13 keV. The coupling is eQVzz, for the ground level's tabulated quadrupole moment Q of −543 mb (Stone, IAEA, INDC(NDS)-0833, 2021).", "The hyperfine field rests on the calculated magnetic order, leaves out its orbital and dipolar parts, and isn't given as a value. At Sb in Pd₂MnSb it was 15% too large (Phys. Rev. C 13, OSTI 7362589).", "The isomer shift is against InSb, from the density at the nucleus by a straight line that is fitted to the measured shifts of 16 sites. In our tests that line put InSb itself at +0.47 mm/s, and not at zero. How well it ranks similar crystals hasn't been tested.", "Spin–orbit coupling is left out, which can move the gradients at and beside Au, In and Sb. In our tests it moved some heavy elements' by next to nothing, and Bi's in Bi₂Se₃ by over half.", "The gradients are those of the magnetic state, whose order, uneven filling of the orbitals or slight distortion can give a site a gradient or an asymmetry that the structure's symmetry forbids.", "The remaining notes are on the crystal's structure and ground state.", "r²SCAN can give a metal moments that are too large, or that the real one lacks, and can choose the wrong order."], "caution": "Some of these results are doubtful; see the notes after them.", "structure": {"cell": {"a": 4.022, "c": 33.019}, "sites": [["Mn", "2a", 0, 0, 0], ["Au", "2b", 0, 0, 0.5], ["Au", "4e", 0, 0, 0.2952], ["Au", "8g", 0, 0.5, 0.0637], ["In", "4e", 0, 0, 0.3763], ["Sb", "4e", 0, 0, 0.212]], "relaxed_in": "r²SCAN", "starting_structure": "a calculated one from the Alexandria database"}, "values": {"sites": {"Sb": {"isomer_shift_mm_per_s": -2.39, "quadrupole_coupling_mm_per_s": 1.45, "Vzz_1e21_V_per_m2": -3.31, "asymmetry": 0.12, "Vzz_axis": "along c (towards a neighbouring Au)", "contact_hyperfine_field_T": null}}}, "ground_state": {"method": "r²SCAN", "program": "dft", "energy_above_hull_meV_per_atom": 82, "magnetic_order": "antiferromagnetic"}, "notes_on_the_results": {"notes": ["At Sb, a coarser mesh of k-points changes the quadrupole coupling by 0.27 mm/s.", "At Sb the calculation gives a contact hyperfine field of size 0.1 T.", "By Löwdin's projections, Sb's valence shell holds 1.86 s and 3.32 p electrons, of which the p orbital along the axis of Vzz holds 1.10 electrons, and the two across it 1.11 each on average. These counts move charge from anions to cations, so they compare only between sites with like neighbours, and to about 0.03 electron. In our tests an imbalance of under 0.2 electron followed the gradient poorly. In a few test crystals an s electron was worth about −19 mm/s of shift, and a p electron +1.", "The remaining notes are on the crystal's structure and ground state.", "In its magnetic order, a distortion strains the crystal by up to 0.4%, which is averaged out in the structure that is given."]}, "run_times": {"this_property": ["r²SCAN single point with electric field gradients, 2 runs (24 atoms, spin-polarised): 3.5 min (192 k-points) and 3.6 min (384 k-points) on 16 vCPUs.", "r²SCAN single point (24 atoms, 192 k-points, spin-polarised): 3.1 min on 16 vCPUs (Intel Xeon).", "Together these used 2.7 vCPU-hours."]}}